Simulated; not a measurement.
{"material": "amorphous Si₉₂B₈ oxynitride with 59% N", "nominal_atomic_percent": {"B": 3.18, "N": 35.53, "O": 24.69, "Si": 36.6}, "how_its_cells_were_made": "The learned potential PET-MAD-S 1.6 cooled 6 melts of about 99 atoms (starting temperature 4000 to 4300 K) at 110 to 120 K/ps, with its pressure corrected to DFT's, to 45% of their starting temperature, and then to 300 K in a few ps. VASP, in r²SCAN+rVV10 without spin, then relaxed each glass's atoms and volume at 0 K. Springs kept the hot anions from pairing. So fast a quench leaves more disorder than a real glass has, and the composition may really crystallise or unmix.", "cell": "Number 6 of 6. One cell's values scatter about the glass's.", "atoms_in_the_cell": {"B": 3, "N": 35, "O": 24, "Si": 36}, "structure": {"method": "A learned potential's quench, last relaxed in r²SCAN+rVV10 by our DFT code.", "cubic_cell_side_angstrom": 10.522, "positions_angstrom": {"B": [[1.1, 2.04, 2.41], [9.5, 2.69, 5.63], [9.8, 1.19, 3.98]], "N": [[2.39, 5.65, 2.03], [7.67, 3.33, 8.98], [8.5, 6.04, 8.41], [0.5, 6.54, 6.97], [7.63, 8.74, 3.86], [6.95, 7.4, 6.4], [2.67, 7.75, 3.9], [7.97, 9.28, 9.75], [10.41, 3.52, 6.36], [8.85, 5.65, 5.57], [7.81, 7.21, 1.5], [1.63, 8.16, 0.92], [5.39, 4.86, 9.67], [2.36, 1.91, 6.45], [2.23, 4.29, 7.59], [3.1, 1.16, 9.9], [9.74, 9.29, 1.36], [8.89, 0.76, 2.94], [6.13, 1.0, 9.85], [9.6, 1.23, 5.44], [4.37, 6.37, 5.65], [4.9, 8.85, 5.46], [6.95, 9.56, 1.6], [8.76, 1.17, 0.08], [4.08, 3.9, 5.66], [0.03, 4.96, 9.23], [4.49, 1.03, 5.74], [7.13, 10.23, 6.1], [4.95, 2.58, 8.03], [0.73, 1.37, 1.19], [2.63, 6.06, 9.68], [6.39, 4.86, 7.01], [1.53, 5.3, 4.88], [0.42, 10.32, 9.62], [4.73, 7.49, 8.28]], "O": [[6.31, 5.26, 1.74], [0.65, 9.41, 3.43], [8.63, 4.97, 2.95], [5.32, 7.47, 3.11], [2.01, 3.72, 0.02], [2.57, 8.8, 9.08], [4.53, 10.33, 8.1], [2.85, 0.12, 3.92], [0.44, 1.8, 3.6], [4.32, 6.97, 0.52], [8.45, 3.16, 4.85], [10.5, 7.77, 9.36], [8.94, 0.62, 7.93], [2.05, 2.99, 2.54], [5.07, 9.17, 10.29], [0.81, 2.26, 8.75], [6.12, 0.43, 3.78], [6.67, 2.96, 0.89], [8.65, 4.83, 0.42], [1.99, 9.71, 5.9], [6.46, 4.89, 4.39], [9.26, 9.08, 6.1], [0.28, 6.97, 2.95], [4.23, 3.74, 1.42]], "Si": [[4.37, 6.26, 9.53], [0.03, 5.32, 5.97], [1.7, 4.7, 9.24], [9.73, 0.59, 1.4], [1.15, 8.8, 9.85], [5.26, 7.61, 6.67], [1.7, 6.31, 3.48], [7.76, 5.98, 6.9], [4.14, 9.01, 8.95], [9.22, 10.52, 9.37], [5.41, 4.92, 5.61], [6.74, 8.03, 2.58], [1.99, 9.29, 4.3], [6.45, 9.97, 10.42], [2.68, 6.79, 0.75], [8.86, 4.62, 9.35], [7.75, 8.67, 5.57], [8.35, 8.62, 0.75], [5.66, 10.47, 5.3], [4.04, 2.44, 6.57], [1.45, 1.26, 9.99], [7.47, 10.34, 3.12], [7.38, 2.12, 10.21], [0.44, 8.4, 2.16], [2.79, 5.0, 6.06], [5.61, 4.19, 0.77], [7.9, 5.52, 1.62], [2.85, 0.57, 5.53], [10.23, 6.48, 8.39], [4.3, 7.65, 4.38], [8.78, 0.13, 6.41], [2.66, 4.02, 1.48], [8.09, 4.67, 4.42], [4.53, 1.2, 9.09], [6.09, 3.87, 8.38], [1.22, 2.85, 7.28]]}}, "density": {"method": "The volume that VASP's r²SCAN+rVV10 gave after the learned potential's quench.", "known_error": "It was 4% from the measured density (root mean square) in 45 oxide glasses and dense films.", "g_per_cm3": 2.73}, "thermal_conductivity": {"method": "Calculated by the harmonic theory of Allen and Feldman, in r²SCAN+rVV10 without spin, by our plane-wave PAW DFT code. That relaxed the cell's atoms again at its volume, to 0.003 eV/Å, and found its force constants by perturbation theory, at 500 eV and Γ. They were interpolated to 4×4×4 wavevectors, with the long-ranged forces of the Born charges. A mode's diffusivity sums its couplings to the others by the heat flux, and we gave that sum's delta function a Gaussian's standard deviation of 1.9 meV, which is four spacings of the lower half of the modes. The modes have Bose–Einstein statistics, and the structure is frozen at every temperature. Anharmonicity, the long free paths of sound waves, any electrons' heat and a film's interfaces are left out.", "known_error": "It usually reads low, and it failed its check on films. For about 55 bulk oxide glasses at room temperature, it gave a median 0.8 of the measured value, and 0.65 to 1.1 for eight in ten. About a quarter of those were measured as diffusivities, which we multiplied by our own heat capacities. For 19 oxide and nitride films the median was 0.8 too, but that range was 0.5 to 1.6, and it predicted the changes between one laboratory's films no better than assuming none. In–Zn and In–Ga–Zn oxides read 0.45 to 0.75, and no oxide of Hf or Zr could be checked. Other temperatures are nearly unchecked, and the cold values can be much lower still, as Si₃N₄'s was at 100 K.", "cautions": ["Some of these results are doubtful; see the notes after them."], "at_300_k_w_per_m_k": 1.13, "along_x_y_and_z_at_300_k_w_per_m_k": [1.12, 1.2, 1.07], "by_temperature_w_per_m_k": {"100 K": 0.432, "150 K": 0.682, "200 K": 0.874, "250 K": 1.02, "300 K": 1.13, "400 K": 1.28, "500 K": 1.38, "600 K": 1.44}, "notes_on_the_results": {"cautions": ["In this cell, halving or doubling the Gaussian changes the value at 100 K by 12%."]}}, "dielectric_response": {"method": "Perturbation theory in r²SCAN+rVV10 by our DFT code, on a shifted 2×2×2 mesh, with the ions' part from the harmonic modes at Γ. One soft mode can dominate that part in a cell.", "known_error": "These weren't themselves checked against measurements. In 356 oxide cells both constants were a median 2% above those of a method in VASP, whose static constant erred by about 25% against measured oxides. That one was 1.6 to 1.8 times too high for five of nine films with much La or Zr, and only 0.4 to 0.6 of the four highest measured constants, those of Nb₂O₅, SrTa₂O₆, LaLuO₃ and a bismuth borate.", "electronic_dielectric_constant": 3.24, "static_dielectric_constant": 6.27, "mean_born_charges_e": {"B": 2.24, "N": -2.24, "O": -1.81, "Si": 3.2}}, "run_times": ["r²SCAN+rVV10 relaxation, perturbation theory with a field and Allen–Feldman sums in our DFT code (98 atoms): 322 s on 16 vCPUs (AMD EPYC)."]}